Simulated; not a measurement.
{"material": "amorphous SiO₂/largely crystalline HfO₂ with an oxide layer of 50% Rb and 50% Zr", "family": "dipole layers between amorphous silica and largely crystalline hafnia", "design": {"dopant": "Rb", "codopant": "Zr", "share": 50}, "added_cations_1e14_per_cm2": {"Rb": 3.63, "Zr": 3.63}, "method": "Learned potentials made this structure. NEP89 quenched the two films, and PET-MAD relaxed them, and then, with every mass set to 25 u, melted the middle of the stack at 5000 K, held it at 3200 K for 4.5 ps, cooled it to 1400 K in 9 ps and then to 100 K, and relaxed it. r²SCAN at 500 eV (PAW, Γ point, dipole correction) then relaxed it for up to 12 steps, towards 0.12 eV/Å. Atoms tagged 0 stayed where the potentials put them, and those tagged 2 moved as one body. The undoped stacks' and crystalline oxides' values were calculated beforehand in the DFT code, with the same PAW files. A threshold shift is the vacuum step of a blank, which is the same stack with a layer of HfO₂, less this stack's.", "check_against_measurements": "This method missed its check: for six elements, differences between mean shifts were 0.32 V off, where 0.25 was allowed and predicting no change gives 0.44. That supports a large change's direction, and not its size. The other quantities are unchecked. No measured shift was compared for Rb. No measured shift was compared for Zr.", "limits": "There is no silicon channel, gate metal or fixed charge, and the layer was put at the interface by hand. The potentials have no explicit long-range electrostatics. PET-MAD's energies favour large dipoles more than r²SCAN's do, so it probably exaggerates differences between layers. The slab's free faces can set its gap. The melt's height is fixed by an assumed volume for each oxide, which the added thickness mostly repeats.", "note": "This is one small glass. Its step scatters from glass to glass by 0.6 to 1.2 V, depending on the layer, so only the mean of many is a prediction. A state's shares are as the DFT code divides it among the atoms, and another division would give other shares.", "zero_of_the_shifts": "The blank only adds HfO₂ to HfO₂, which should shift nothing, yet its vacuum step lies 0.26 ± 0.05 V from that of the stack with no layer, for an unknown cause. So the zero of these shifts is unsure by about that much, and those from the blank were mostly more negative than the measured ones.", "threshold_shift_of_all_cells_V": {"mean": -1.13, "standard_error": 0.084, "cells": 127, "mean_from_the_stack_with_no_layer": -0.869}, "r2SCAN": {"vacuum_step_hafnia_less_silica_eV": -1.762, "slab_gap_eV": 3.147, "highest_filled_state_shares": {"O": 0.94, "Si": 0.04, "Hf": 0.01, "Rb": 0.01, "Zr": 0.0}, "lowest_empty_state_shares": {"O": 0.4, "Si": 0.0, "Hf": 0.6, "Rb": 0.0, "Zr": 0.0}, "threshold_shift_V": 0.14, "largest_force_left_eV_per_angstrom": 0.072, "dopants": {"Rb": {"effective_coordination_number": 5.54, "oxygen_bond_angstrom": 2.932, "share_of_its_oxygens_on_Si": 0.52, "share_of_its_oxygens_on_Hf": 0.38}, "Zr": {"effective_coordination_number": 4.79, "oxygen_bond_angstrom": 2.062, "share_of_its_oxygens_on_Si": 0.18, "share_of_its_oxygens_on_Hf": 0.71}}, "Si_O_Si_bridges": 46, "oxygens_on_one_Si": 5, "O_O_bonds": 0}, "structure_from_the_learned_potentials": {"cell_angstrom": [10.5, 10.5, 29.0], "elements": "O Si O Si O O O Si Si Si Si O O O O O O O Si O O O O O O O O Si Si O O O Si Si Si Si O O O O O Si O Si Si O O Si O O O Si Si Si O O Si O O O O O O O O O O Si Si O O Si O O O O Hf O Hf O Hf O O O O O O O Hf O O O O Hf O Hf Hf Hf Hf Hf O O O O O O O O Hf Hf O O O O O O O O Hf Hf O O Hf O Hf O O Hf O Hf O Hf O O Hf O Hf O Hf Hf O Hf O O O O Rb Zr Rb Zr O O O Rb O O Zr Zr O O O Rb", "tags": "111000110111011110001100110111010010110011110001111000000001000001000001122112111111121221121221221122221211112111222112122222222112112122121122111111111111111111", "positions_angstrom": [[7.748, 2.345, 12.013], [3.394, 1.85, 12.386], [6.414, 2.466, 9.788], [8.991, 2.382, 6.337], [5.299, 9.043, 7.236], [9.316, 6.219, 5.251], [2.71, 10.104, 16.726], [9.181, 1.595, 11.437], [4.609, 7.704, 7.819], [1.182, 3.687, 11.148], [6.287, 2.683, 11.396], [4.028, 8.945, 11.745], [9.418, 9.768, 7.598], [1.736, 10.041, 9.883], [6.858, 5.686, 9.594], [2.396, 7.466, 10.32], [4.296, 5.208, 9.498], [3.86, 3.095, 8.124], [1.38, 1.75, 6.696], [6.755, 5.609, 5.243], [10.438, 2.631, 11.073], [4.78, 7.923, 9.388], [10.026, 8.776, 5.25], [5.055, 3.831, 5.984], [5.869, 4.248, 11.556], [8.663, 1.081, 9.938], [8.08, 2.36, 7.69], [3.962, 7.68, 10.75], [9.608, 5.697, 11.739], [9.446, 7.192, 12.153], [10.437, 7.407, 7.448], [8.805, 4.795, 12.902], [5.292, 5.45, 5.917], [2.692, 6.386, 6.268], [2.608, 0.802, 9.411], [8.342, 5.941, 8.876], [4.922, 6.562, 11.474], [9.321, 5.438, 10.058], [0.071, 2.704, 6.609], [8.96, 0.892, 5.632], [1.973, 4.055, 9.759], [2.847, 9.31, 12.83], [0.641, 5.068, 11.791], [1.284, 8.674, 10.583], [9.948, 10.167, 6.1], [8.339, 5.241, 7.436], [8.464, 3.611, 5.418], [7.489, 1.566, 8.957], [9.444, 0.387, 12.381], [1.401, 8.848, 12.196], [5.068, 1.926, 12.168], [4.161, 2.634, 6.602], [5.199, 0.071, 7.751], [8.218, 5.172, 5.817], [0.951, 0.298, 6.097], [2.693, 2.35, 5.93], [10.4, 7.28, 5.818], [2.547, 5.174, 7.361], [3.906, 0.121, 8.729], [10.35, 8.441, 9.868], [8.208, 7.57, 8.717], [5.4, 6.366, 7.284], [3.919, 6.022, 5.233], [6.625, 0.3, 8.458], [1.715, 1.569, 8.259], [3.031, 1.653, 10.704], [4.995, 1.237, 6.625], [9.597, 8.398, 8.448], [3.162, 4.442, 8.689], [3.12, 7.67, 7.162], [1.366, 6.71, 5.416], [5.567, 5.412, 10.479], [5.099, 10.131, 15.486], [1.88, 9.902, 23.762], [1.881, 6.404, 23.767], [2.215, 3.16, 12.39], [4.752, 4.702, 19.536], [1.879, 2.902, 23.763], [6.572, 9.92, 18.446], [8.137, 3.347, 16.082], [4.231, 1.395, 19.674], [6.079, 4.765, 17.978], [3.263, 6.082, 19.21], [5.587, 6.481, 20.148], [5.247, 9.938, 20.108], [4.286, 4.654, 21.753], [2.354, 8.468, 19.223], [9.535, 4.66, 21.752], [3.031, 8.153, 23.338], [3.094, 8.503, 14.186], [5.594, 2.891, 20.124], [9.539, 8.152, 21.753], [0.088, 8.208, 17.958], [3.028, 1.152, 23.335], [6.806, 1.155, 21.95], [1.532, 6.648, 18.297], [0.445, 9.902, 22.233], [5.696, 6.404, 22.237], [4.208, 7.96, 19.672], [9.24, 8.138, 19.492], [9.532, 1.159, 21.75], [1.56, 4.654, 21.948], [9.572, 9.906, 23.701], [9.57, 2.906, 23.703], [0.215, 6.52, 20.099], [9.573, 6.404, 23.709], [7.806, 0.951, 17.896], [0.074, 9.91, 20.013], [1.356, 9.927, 18.214], [9.588, 4.674, 19.614], [6.81, 4.655, 21.947], [5.513, 2.601, 16.047], [0.257, 2.82, 20.096], [2.384, 0.924, 19.169], [4.282, 1.154, 21.753], [7.132, 6.404, 23.766], [4.322, 9.905, 23.711], [0.73, 4.972, 14.988], [9.285, 4.457, 14.794], [8.277, 1.154, 23.335], [3.307, 3.268, 19.081], [4.322, 6.401, 23.706], [8.282, 8.153, 23.337], [1.565, 8.153, 21.947], [3.028, 4.652, 23.337], [7.129, 2.906, 23.764], [6.812, 8.152, 21.949], [5.692, 2.905, 22.237], [7.131, 9.902, 23.763], [9.238, 1.143, 19.514], [7.733, 8.345, 17.863], [5.693, 9.903, 22.238], [8.41, 6.02, 15.85], [5.025, 8.551, 17.982], [0.443, 2.904, 22.234], [2.5, 7.19, 16.703], [8.28, 4.654, 23.336], [1.557, 1.153, 21.946], [1.488, 2.723, 18.358], [0.445, 6.405, 22.237], [8.382, 3.111, 19.166], [7.096, 6.512, 17.171], [4.287, 8.159, 21.756], [4.319, 2.903, 23.705], [0.655, 4.675, 18.222], [10.282, 2.622, 14.476], [7.639, 8.952, 11.344], [4.078, 1.243, 15.902], [8.01, 0.821, 14.619], [4.039, 8.392, 15.998], [2.207, 2.533, 16.467], [8.414, 6.186, 18.993], [2.842, 0.401, 12.947], [5.272, 4.809, 14.243], [5.576, 7.011, 15.967], [8.049, 9.879, 19.87], [6.914, 2.815, 17.46], [1.572, 3.224, 14.606], [5.184, 1.017, 17.993], [3.508, 2.315, 14.155], [0.105, 1.137, 17.997], [0.181, 7.863, 14.543]]}, "structure_after_r2SCAN": {"cell_angstrom": [10.5, 10.5, 29.0], "elements": "O Si O Si O O O Si Si Si Si O O O O O O O Si O O O O O O O O Si Si O O O Si Si Si Si O O O O O Si O Si Si O O Si O O O Si Si Si O O Si O O O O O O O O O O Si Si O O Si O O O O Hf O Hf O Hf O O O O O O O Hf O O O O Hf O Hf Hf Hf Hf Hf O O O O O O O O Hf Hf O O O O O O O O Hf Hf O O Hf O Hf O O Hf O Hf O Hf O O Hf O Hf O Hf Hf O Hf O O O O Rb Zr Rb Zr O O O Rb O O Zr Zr O O O Rb", "tags": "111000110111011110001100110111010010110011110001111000000001000001000001122112111111121221121221221122221211112111222112122222222112112122121122111111111111111111", "positions_angstrom": [[7.812, 2.44, 11.976], [3.471, 2.024, 12.274], [6.471, 2.54, 9.753], [8.991, 2.382, 6.337], [5.299, 9.043, 7.236], [9.316, 6.219, 5.251], [2.953, 10.773, 16.491], [9.205, 1.645, 11.403], [4.609, 7.704, 7.819], [1.146, 3.739, 11.049], [6.344, 2.754, 11.359], [4.084, 9.121, 11.612], [9.418, 9.768, 7.598], [1.741, 10.102, 9.905], [6.866, 5.694, 9.609], [2.391, 7.526, 10.382], [4.278, 5.199, 9.534], [3.86, 3.095, 8.124], [1.38, 1.75, 6.696], [6.755, 5.609, 5.243], [10.417, 2.688, 10.968], [4.783, 7.91, 9.38], [10.026, 8.776, 5.25], [5.055, 3.831, 5.984], [5.873, 4.302, 11.564], [8.647, 1.056, 9.95], [8.08, 2.36, 7.69], [3.966, 7.766, 10.746], [9.682, 5.856, 11.682], [9.717, 7.364, 12.093], [10.437, 7.407, 7.448], [8.74, 5.082, 12.814], [5.292, 5.45, 5.917], [2.692, 6.386, 6.268], [2.626, 0.833, 9.396], [8.342, 5.941, 8.876], [4.914, 6.631, 11.476], [9.364, 5.52, 10.045], [0.071, 2.704, 6.609], [8.96, 0.892, 5.632], [1.901, 4.11, 9.665], [2.958, 9.544, 12.732], [0.643, 5.088, 11.786], [1.277, 8.745, 10.615], [9.948, 10.167, 6.1], [8.339, 5.241, 7.436], [8.464, 3.611, 5.418], [7.493, 1.564, 8.95], [9.534, 0.494, 12.4], [1.492, 9.028, 12.207], [5.139, 1.927, 12.042], [4.161, 2.634, 6.602], [5.199, 0.071, 7.751], [8.218, 5.172, 5.817], [0.951, 0.298, 6.097], [2.693, 2.35, 5.93], [10.4, 7.28, 5.818], [2.547, 5.174, 7.361], [3.906, 0.121, 8.729], [10.374, 8.501, 9.844], [8.208, 7.57, 8.717], [5.4, 6.366, 7.284], [3.919, 6.022, 5.233], [6.625, 0.3, 8.458], [1.715, 1.569, 8.259], [3.082, 1.753, 10.621], [4.995, 1.237, 6.625], [9.597, 8.398, 8.448], [3.162, 4.442, 8.689], [3.12, 7.67, 7.162], [1.366, 6.71, 5.416], [5.559, 5.459, 10.484], [5.347, 10.776, 15.279], [2.12, 10.68, 23.508], [2.121, 7.182, 23.512], [2.238, 3.274, 12.227], [4.97, 5.472, 19.304], [2.118, 3.679, 23.508], [6.839, 10.626, 18.242], [8.266, 3.908, 15.924], [4.465, 2.146, 19.428], [6.3, 5.515, 17.753], [3.469, 6.837, 19.078], [5.83, 7.243, 19.902], [5.479, 10.691, 19.873], [4.525, 5.432, 21.499], [2.594, 9.237, 18.987], [9.774, 5.438, 21.497], [3.271, 8.93, 23.084], [3.342, 8.786, 14.075], [5.835, 3.652, 19.853], [9.778, 8.93, 21.499], [0.349, 8.955, 17.699], [3.267, 1.93, 23.081], [7.046, 1.932, 21.695], [1.781, 7.384, 18.095], [0.685, 10.68, 21.979], [5.936, 7.182, 21.983], [4.433, 8.714, 19.446], [9.498, 8.892, 19.24], [9.771, 1.936, 21.496], [1.8, 5.432, 21.694], [9.811, 10.684, 23.447], [9.809, 3.684, 23.448], [0.445, 7.286, 19.861], [9.813, 7.182, 23.454], [8.038, 1.683, 17.714], [0.321, 10.676, 19.76], [1.593, 10.678, 17.965], [9.825, 5.417, 19.366], [7.05, 5.433, 21.693], [5.606, 3.348, 15.89], [0.504, 3.586, 19.845], [2.63, 1.683, 18.906], [4.521, 1.931, 21.498], [7.372, 7.181, 23.511], [4.562, 10.683, 23.456], [0.87, 5.488, 14.774], [9.422, 4.952, 14.666], [8.516, 1.932, 23.08], [3.557, 4.02, 18.81], [4.562, 7.179, 23.452], [8.521, 8.931, 23.082], [1.805, 8.931, 21.692], [3.267, 5.429, 23.082], [7.369, 3.684, 23.509], [7.052, 8.93, 21.694], [5.932, 3.683, 21.982], [7.371, 10.68, 23.509], [9.482, 1.908, 19.264], [8.029, 9.093, 17.598], [5.933, 10.68, 21.983], [8.65, 6.603, 15.701], [5.325, 9.226, 17.779], [0.682, 3.682, 21.979], [2.824, 7.82, 16.555], [8.519, 5.432, 23.082], [1.796, 1.931, 21.692], [1.736, 3.48, 18.096], [0.684, 7.183, 21.983], [8.616, 3.867, 18.943], [7.361, 7.219, 16.982], [4.527, 8.937, 21.501], [4.559, 3.681, 23.451], [0.89, 5.426, 17.98], [10.432, 3.117, 14.368], [7.689, 9.032, 11.431], [4.282, 1.873, 15.696], [8.304, 1.242, 14.676], [4.345, 9.027, 15.806], [2.425, 3.205, 16.226], [8.647, 6.943, 18.788], [2.906, 0.625, 12.919], [5.521, 5.451, 14.109], [5.902, 7.721, 15.72], [8.296, 10.604, 19.662], [7.013, 3.498, 17.31], [1.71, 3.754, 14.35], [5.452, 1.723, 17.781], [3.667, 2.703, 13.925], [0.34, 1.892, 17.747], [0.255, 8.365, 14.518]]}, "run_times": ["melt and quench of 2 cells with the learned potential PET-MAD, 64 runs (162 atoms): 2,123 to 4,220 s each on 4 vCPUs (AMD EPYC, Intel Xeon).", "r²SCAN relaxation, 127 runs (162 atoms): 100 to 1,238 s each on 16 vCPUs (AMD EPYC, Intel Xeon).", "HSE06 single point, 4 runs (162 atoms): 411 to 592 s each on 16 vCPUs (AMD EPYC)."]}